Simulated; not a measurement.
{"material": "amorphous SiO₂/largely crystalline HfO₂ with an oxide layer of 75% Ac and 25% Mg", "family": "dipole layers between amorphous silica and largely crystalline hafnia", "design": {"dopant": "Mg", "codopant": "Ac", "share": 75}, "added_cations_1e14_per_cm2": {"Ac": 5.44, "Mg": 1.81}, "method": "Learned potentials made this structure. NEP89 quenched the two films, and PET-MAD relaxed them, and then, with every mass set to 25 u, melted the middle of the stack at 5000 K, held it at 3200 K for 4.5 ps, cooled it to 1400 K in 9 ps and then to 100 K, and relaxed it. r²SCAN at 500 eV (PAW, Γ point, dipole correction) then relaxed it for up to 12 steps, towards 0.12 eV/Å. Atoms tagged 0 stayed where the potentials put them, and those tagged 2 moved as one body. The undoped stacks' and crystalline oxides' values were calculated beforehand in the DFT code, with the same PAW files. A threshold shift is the vacuum step of a blank, which is the same stack with a layer of HfO₂, less this stack's.", "check_against_measurements": "This method missed its check: for six elements, differences between mean shifts were 0.32 V off, where 0.25 was allowed and predicting no change gives 0.44. That supports a large change's direction, and not its size. The other quantities are unchecked. No measured shift was compared for Ac.", "limits": "There is no silicon channel, gate metal or fixed charge, and the layer was put at the interface by hand. The potentials have no explicit long-range electrostatics. PET-MAD's energies favour large dipoles more than r²SCAN's do, so it probably exaggerates differences between layers. The slab's free faces can set its gap. The melt's height is fixed by an assumed volume for each oxide, which the added thickness mostly repeats.", "note": "This is one small glass. Its step scatters from glass to glass by 0.6 to 1.2 V, depending on the layer, so only the mean of many is a prediction. A state's shares are as the DFT code divides it among the atoms, and another division would give other shares.", "zero_of_the_shifts": "The blank only adds HfO₂ to HfO₂, which should shift nothing, yet its vacuum step lies 0.26 ± 0.05 V from that of the stack with no layer, for an unknown cause. So the zero of these shifts is unsure by about that much, and those from the blank were mostly more negative than the measured ones.", "threshold_shift_of_all_cells_V": {"mean": -0.437, "standard_error": 0.076, "cells": 127, "mean_from_the_stack_with_no_layer": -0.168}, "r2SCAN": {"vacuum_step_hafnia_less_silica_eV": -1.776, "slab_gap_eV": 3.411, "highest_filled_state_shares": {"O": 0.91, "Si": 0.01, "Hf": 0.0, "Mg": 0.01, "Ac": 0.07}, "lowest_empty_state_shares": {"O": 0.39, "Si": 0.0, "Hf": 0.61, "Mg": 0.0, "Ac": 0.0}, "threshold_shift_V": -0.079, "largest_force_left_eV_per_angstrom": 0.079, "dopants": {"Ac": {"effective_coordination_number": 5.08, "oxygen_bond_angstrom": 2.505, "share_of_its_oxygens_on_Si": 0.4, "share_of_its_oxygens_on_Hf": 0.6}, "Mg": {"effective_coordination_number": 3.87, "oxygen_bond_angstrom": 1.978, "share_of_its_oxygens_on_Si": 0.38, "share_of_its_oxygens_on_Hf": 0.5}}, "Si_O_Si_bridges": 40, "oxygens_on_one_Si": 16, "O_O_bonds": 0}, "structure_from_the_learned_potentials": {"cell_angstrom": [10.5, 10.5, 29.0], "elements": "O O O O O O O O O O Si O O Si O Si O Si Si Si O O Si O Si Si O O O O O O O O O Si Si Si Si O O O O Si Si Si Si O O O O O O Si O Si Si Si O Si Si O O O Si O O O O O O O Hf O O Hf O O O Hf Hf O Hf O Hf Hf Hf Hf O Hf O O Hf O O O Hf Hf Hf O O O O O O O O O O O O Hf Hf O Hf Hf O O O Hf O O Hf O O O O O Hf O O O O O O Hf O O Hf O O O O Hf O O O O O O Mg O O Ac O Ac Ac Ac O Mg Ac Ac O", "tags": "0000001010011001100101110011100000010111111100110101001010111010101111111112112222111122112121221122222111122212112212111111212121221221221122221111111111111111111", "positions_angstrom": [[5.554, 1.892, 5.984], [6.562, 4.452, 5.476], [10.26, 9.547, 7.422], [0.335, 1.472, 8.541], [4.855, 10.169, 7.349], [3.696, 0.195, 5.008], [1.786, 2.522, 14.919], [0.95, 10.071, 5.095], [0.7, 7.904, 12.036], [6.982, 8.707, 7.45], [5.445, 3.518, 6.279], [8.402, 4.246, 14.014], [8.188, 9.198, 13.694], [2.313, 3.588, 5.912], [0.058, 5.784, 7.687], [3.366, 7.643, 9.362], [3.508, 6.473, 10.514], [0.138, 5.9, 6.073], [1.889, 1.726, 8.144], [3.738, 10.049, 11.35], [4.656, 7.613, 8.254], [1.855, 7.384, 8.766], [1.204, 7.016, 13.369], [7.699, 3.725, 9.676], [2.177, 0.62, 5.468], [10.296, 10.442, 8.75], [8.551, 5.95, 11.753], [2.229, 9.944, 12.152], [7.678, 0.278, 11.514], [8.821, 9.131, 5.391], [3.919, 3.954, 5.821], [5.776, 3.847, 7.869], [0.394, 7.495, 5.723], [2.238, 0.575, 7.077], [6.264, 9.827, 5.208], [7.594, 9.795, 10.216], [7.304, 8.705, 5.836], [2.754, 2.274, 11.109], [0.554, 6.397, 9.074], [8.362, 2.961, 16.548], [8.737, 10.428, 9.247], [6.865, 6.099, 9.723], [3.41, 9.171, 9.978], [2.473, 5.34, 11.122], [7.601, 5.665, 5.919], [6.919, 4.729, 8.673], [8.616, 10.487, 12.826], [4.888, 9.329, 12.114], [7.612, 5.646, 7.541], [1.139, 5.305, 10.161], [9.173, 5.46, 5.472], [10.223, 10.354, 12.359], [2.057, 3.175, 7.46], [10.387, 9.056, 5.879], [0.636, 9.718, 9.965], [5.102, 0.3, 5.865], [4.339, 0.289, 16.074], [5.566, 8.991, 8.215], [2.028, 5.768, 12.637], [0.779, 9.431, 11.538], [8.208, 6.762, 10.398], [7.103, 7.134, 5.382], [3.75, 9.942, 17.396], [1.957, 2.213, 5.046], [0.864, 3.141, 19.16], [1.336, 4.87, 5.562], [6.106, 9.706, 9.581], [5.739, 10.174, 15.553], [3.162, 3.867, 11.143], [9.645, 6.976, 9.614], [2.619, 1.817, 9.552], [7.907, 8.318, 10.824], [5.062, 2.843, 18.595], [6.61, 1.407, 18.298], [6.888, 3.952, 18.856], [1.338, 7.218, 22.459], [4.748, 9.682, 19.78], [8.338, 6.503, 20.072], [8.338, 5.852, 23.935], [10.088, 4.553, 23.564], [4.84, 1.968, 22.462], [4.84, 5.849, 23.931], [3.11, 5.912, 19.908], [6.746, 9.154, 18.175], [1.594, 0.844, 13.924], [10.302, 5.845, 19.856], [6.586, 9.801, 23.561], [6.591, 4.556, 23.562], [3.133, 2.084, 18.507], [6.72, 0.018, 19.815], [6.587, 8.329, 22.169], [4.862, 7.03, 20.29], [1.337, 1.967, 22.464], [1.408, 9.947, 19.286], [1.337, 8.658, 23.984], [8.336, 0.6, 23.939], [2.69, 3.085, 16.59], [10.042, 0.128, 19.879], [10.086, 9.803, 23.562], [3.089, 3.078, 22.178], [10.088, 3.079, 22.176], [8.335, 8.658, 23.981], [4.842, 3.409, 23.989], [1.09, 1.919, 20.225], [0.898, 2.89, 17.572], [3.943, 1.179, 11.467], [9.825, 3.836, 19.33], [4.835, 0.599, 23.934], [10.088, 8.328, 22.172], [3.088, 8.33, 22.172], [8.505, 9.401, 19.947], [8.338, 7.217, 22.457], [4.931, 8.2, 18.195], [4.389, 4.264, 17.136], [4.837, 7.217, 22.458], [3.089, 4.553, 23.564], [3.208, 0.065, 14.887], [1.339, 5.848, 23.932], [0.366, 10.499, 15.176], [6.378, 5.597, 19.893], [1.379, 6.946, 20.441], [1.63, 4.523, 19.564], [8.335, 7.594, 17.995], [10.328, 6.541, 14.088], [8.339, 3.41, 23.989], [9.235, 8.878, 16.802], [10.085, 5.8, 21.977], [4.599, 4.472, 19.836], [8.338, 1.966, 22.464], [4.899, 1.701, 20.316], [1.337, 3.406, 23.992], [3.08, 0.551, 21.978], [9.536, 0.938, 18.148], [3.088, 5.802, 21.978], [10.084, 0.55, 21.979], [3.157, 0.427, 19.7], [4.838, 8.657, 23.985], [6.585, 0.551, 21.978], [8.365, 2.59, 18.479], [6.373, 6.645, 18.215], [1.335, 0.598, 23.936], [6.59, 5.801, 21.974], [6.591, 3.08, 22.175], [3.086, 9.804, 23.562], [3.087, 7.066, 18.286], [8.58, 1.378, 13.639], [2.022, 4.934, 16.156], [2.14, 7.758, 14.454], [10.318, 7.019, 18.307], [4.479, 1.881, 16.381], [8.471, 7.122, 13.409], [6.705, 6.638, 14.137], [1.518, 2.048, 12.124], [8.646, 3.505, 11.854], [4.713, 7.39, 16.323], [1.14, 8.779, 16.69], [10.195, 4.531, 15.594], [6.706, 4.931, 15.683], [8.317, 1.546, 20.353], [3.479, 5.991, 16.692], [8.219, 0.334, 15.902], [5.047, 8.256, 14.113], [8.478, 6.056, 16.675]]}, "structure_after_r2SCAN": {"cell_angstrom": [10.5, 10.5, 29.0], "elements": "O O O O O O O O O O Si O O Si O Si O Si Si Si O O Si O Si Si O O O O O O O O O Si Si Si Si O O O O Si Si Si Si O O O O O O Si O Si Si Si O Si Si O O O Si O O O O O O O Hf O O Hf O O O Hf Hf O Hf O Hf Hf Hf Hf O Hf O O Hf O O O Hf Hf Hf O O O O O O O O O O O O Hf Hf O Hf Hf O O O Hf O O Hf O O O O O Hf O O O O O O Hf O O Hf O O O O Hf O O O O O O Mg O O Ac O Ac Ac Ac O Mg Ac Ac O", "tags": "0000001010011001100101110011100000010111111100110101001010111010101111111112112222111122112121221122222111122212112212111111212121221221221122221111111111111111111", "positions_angstrom": [[5.554, 1.892, 5.984], [6.562, 4.452, 5.476], [10.26, 9.547, 7.422], [0.335, 1.472, 8.541], [4.855, 10.169, 7.349], [3.696, 0.195, 5.008], [1.919, 2.433, 14.849], [0.95, 10.071, 5.095], [0.875, 7.818, 11.918], [6.982, 8.707, 7.45], [5.445, 3.518, 6.279], [8.547, 4.206, 13.931], [8.267, 9.07, 13.644], [2.313, 3.588, 5.912], [0.058, 5.784, 7.687], [3.374, 7.624, 9.347], [3.541, 6.427, 10.46], [0.138, 5.9, 6.073], [1.889, 1.726, 8.144], [3.805, 10.037, 11.312], [4.656, 7.613, 8.254], [1.859, 7.366, 8.768], [1.33, 6.954, 13.284], [7.757, 3.708, 9.594], [2.177, 0.62, 5.468], [10.296, 10.442, 8.75], [8.569, 5.899, 11.729], [2.294, 9.925, 12.097], [7.729, 0.22, 11.507], [8.821, 9.131, 5.391], [3.919, 3.954, 5.821], [5.776, 3.847, 7.869], [0.394, 7.495, 5.723], [2.238, 0.575, 7.077], [6.264, 9.827, 5.208], [7.604, 9.77, 10.193], [7.304, 8.705, 5.836], [2.789, 2.237, 11.076], [0.568, 6.371, 9.08], [8.526, 2.833, 16.481], [8.74, 10.427, 9.227], [6.85, 6.065, 9.729], [3.434, 9.15, 9.956], [2.521, 5.28, 11.057], [7.601, 5.665, 5.919], [6.919, 4.729, 8.673], [8.688, 10.372, 12.797], [4.974, 9.332, 12.05], [7.612, 5.646, 7.541], [1.177, 5.244, 10.114], [9.173, 5.46, 5.472], [10.282, 10.229, 12.307], [2.057, 3.175, 7.46], [10.387, 9.056, 5.879], [0.677, 9.695, 9.913], [5.102, 0.3, 5.865], [4.445, 0.2, 16.01], [5.566, 8.991, 8.215], [2.101, 5.661, 12.583], [0.861, 9.365, 11.473], [8.215, 6.715, 10.393], [7.103, 7.134, 5.382], [3.891, 9.925, 17.406], [1.957, 2.213, 5.046], [1.066, 3.009, 19.073], [1.336, 4.87, 5.562], [6.112, 9.732, 9.559], [5.818, 10.04, 15.502], [3.23, 3.819, 11.076], [9.664, 6.935, 9.626], [2.655, 1.764, 9.527], [7.901, 8.279, 10.734], [5.246, 2.742, 18.542], [6.797, 1.292, 18.208], [7.088, 3.837, 18.776], [1.536, 7.044, 22.375], [4.955, 9.538, 19.706], [8.53, 6.348, 20.009], [8.535, 5.678, 23.85], [10.286, 4.378, 23.479], [5.038, 1.794, 22.378], [5.038, 5.675, 23.847], [3.316, 5.771, 19.824], [6.95, 9.035, 18.078], [1.692, 0.759, 13.869], [10.505, 5.708, 19.761], [6.784, 9.627, 23.477], [6.788, 4.382, 23.478], [3.319, 2.002, 18.444], [6.897, -0.108, 19.712], [6.784, 8.155, 22.085], [5.065, 6.884, 20.234], [1.535, 1.793, 22.379], [1.582, 9.818, 19.227], [1.534, 8.484, 23.9], [8.534, 0.425, 23.854], [2.863, 3.002, 16.501], [10.217, -0.003, 19.784], [10.284, 9.629, 23.478], [3.287, 2.904, 22.093], [10.286, 2.905, 22.091], [8.533, 8.484, 23.897], [5.039, 3.235, 23.904], [1.27, 1.79, 20.143], [1.087, 2.768, 17.487], [3.991, 1.168, 11.446], [10.028, 3.699, 19.256], [5.032, 0.425, 23.849], [10.286, 8.154, 22.088], [3.286, 8.156, 22.087], [8.684, 9.276, 19.896], [8.535, 7.043, 22.372], [5.133, 8.09, 18.101], [4.559, 4.177, 17.114], [5.035, 7.043, 22.373], [3.287, 4.378, 23.48], [3.282, -0.058, 14.866], [1.536, 5.674, 23.848], [0.465, 10.423, 15.086], [6.584, 5.481, 19.794], [1.579, 6.786, 20.366], [1.84, 4.384, 19.478], [8.537, 7.425, 17.866], [10.478, 6.534, 14.061], [8.537, 3.236, 23.904], [9.389, 8.703, 16.674], [10.283, 5.626, 21.892], [4.813, 4.337, 19.795], [8.536, 1.792, 22.379], [5.101, 1.542, 20.233], [1.535, 3.232, 23.907], [3.278, 0.377, 21.893], [9.698, 0.799, 18.067], [3.286, 5.628, 21.893], [10.281, 0.376, 21.894], [3.35, 0.273, 19.52], [5.035, 8.483, 23.901], [6.783, 0.377, 21.893], [8.56, 2.473, 18.392], [6.541, 6.517, 18.116], [1.533, 0.424, 23.852], [6.787, 5.627, 21.89], [6.788, 2.906, 22.09], [3.284, 9.63, 23.478], [3.298, 6.946, 18.244], [8.672, 1.255, 13.618], [2.214, 4.843, 16.06], [2.331, 7.697, 14.308], [10.504, 6.893, 18.238], [4.617, 1.796, 16.266], [8.558, 6.922, 13.46], [6.774, 6.491, 14.141], [1.538, 2.021, 12.072], [8.711, 3.387, 11.771], [4.83, 7.347, 16.259], [1.299, 8.669, 16.532], [10.367, 4.364, 15.462], [6.824, 4.762, 15.65], [8.512, 1.419, 20.28], [3.652, 5.894, 16.632], [8.292, 0.179, 15.859], [5.131, 8.136, 14.006], [8.659, 5.898, 16.592]]}, "run_times": ["melt and quench of 2 cells with the learned potential PET-MAD, 64 runs (163 atoms): 2,132 to 4,833 s each on 4 vCPUs (AMD EPYC, Intel Xeon).", "r²SCAN relaxation, 127 runs (163 atoms): 269 to 2,180 s each on 16 vCPUs (AMD EPYC, Intel Xeon).", "HSE06 single point, 4 runs (163 atoms): 701 to 1,604 s each on 16 vCPUs (AMD EPYC, Intel Xeon)."]}